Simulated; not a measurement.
{"formula": "Ca2HfMoO6", "space_group": "P2_1/c", "property": "orbital make-up of the electronic states", "method": {"name": "r²SCAN+U (U = 2.7 eV on Mo), with Löwdin's projections of the states", "program": "our DFT code", "known_error": "In our tests on eleven compounds of Cr to Ni, VASP's U, which acts on other orbitals than our DFT code's, gave the d states 1 to 9 points more of the valence edge, in one made the lowest empty state another band's, and moved the d states' centre up by up to 0.4 eV and the anion's p down by up to 0.6 in the five where those were compared, while another choice of orbitals often changes a share by 10 to 60% of itself."}, "notes": ["Our DFT code projects the states on free atoms' orbitals, made orthogonal by Löwdin's method, and our own script averages over energy, so counts and shares are approximate.", "A shell's centre is the mean energy of the middle 80% of its filled states, over all its element's atoms, and its marks are the means around their 10% and 90% points. Its count includes its share of the bonds, so a formally empty shell has one too.", "What a shell has below the lowest energy that is counted, as in the 2s bands of N, O and F, is left out, so its count can be short.", "Energies are from the valence-band top, and states are counted down to −12 eV. A shell may have gaps between its marks, so its centre is a mean and needn't be a level. Weight in a distant band can pull a mark far out, and the centre too.", "The U lowers the filled states of the shell that it acts on and raises the empty ones, so these figures depend on its size.", "The shares of the highest filled and the lowest empty state are means over any states that are degenerate with them. Those within 0.3 eV can differ, since a flatter band nearby can outweigh that state.", "The rest of the states lies in shells that aren't named, such as most elements' outer s, or in no orbital, as between the atoms. Most metals' empty p shells aren't projected on, so their neighbours' counts and shares take in part of that weight.", "The empty d shell of Ca is projected on for the shares, and not for the counts.", "The d shell of Ca is wide enough to take in part of the neighbours' states, so its weight in the filled states can be too high.", "These states are calculated without spin–orbit coupling, which would split Hf 5d.", "The remaining notes are on the crystal's structure and ground state.", "The gap in r²SCAN+U may be too narrow, but a U on Mo or W can also open a gap in a crystal that is really a metal.", "r²SCAN+U can choose the wrong magnetic order, or give one to a crystal that really has none."], "caution": "The crystal's structure or ground state is in some doubt; see the notes after the results.", "values": {"filled_shells": {"Hf 5d": {"electrons_per_atom": 1.8, "centre_eV": -4.55, "lower_mark_eV": -5.9, "upper_mark_eV": -2.6}, "Mo 4d": {"electrons_per_atom": 3.7, "centre_eV": -3.91, "lower_mark_eV": -6.0, "upper_mark_eV": -0.2}, "O 2p": {"electrons_per_atom": 5.1, "centre_eV": -3.59, "lower_mark_eV": -5.6, "upper_mark_eV": -2.1}}, "shares_within_0.3_eV_of_the_valence_band_top_percent": {"Mo 4d": 50, "O 2p": 43, "Ca 3d": 2, "Hf 5d": 2, "the rest": 3}, "shares_within_0.3_eV_of_the_conduction_band_bottom_percent": {"Mo 4d": 70, "O 2p": 21, "Hf 5d": 5, "Ca 3d": 2, "the rest": 3}, "shares_of_the_highest_filled_state_percent": {"O 2p": 48, "Mo 4d": 47, "Ca 3d": 2, "Hf 5d": 1, "the rest": 3}, "shares_of_the_lowest_empty_state_percent": {"Mo 4d": 70, "O 2p": 19, "Hf 5d": 7, "Ca 3d": 2, "the rest": 3}}, "structure": {"cell": {"a": 5.532, "b": 5.695, "c": 9.623, "beta": 125.35}, "sites": [["Ca", "4e", 0.2651, 0.0512, 0.7493], ["Hf", "2a", 0, 0, 0], ["Mo", "2d", 0.5, 0, 0.5], ["O", "4e", 0.1538, 0.0337, 0.2541], ["O", "4e", 0.2551, 0.7063, 0.0563], ["O", "4e", 0.3553, 0.2087, 0.0521]], "relaxed_in": "r²SCAN+U (U = 2.7 eV on Mo)", "starting_structure": "a calculated one from the Alexandria database"}, "ground_state": {"method": "r²SCAN+U", "program": "our DFT code", "energy_above_hull_meV_per_atom": 10, "magnetic_order": "antiferromagnetic"}, "notes_on_the_results": {"notes": ["The remaining notes are on the crystal's structure and ground state.", "The electrons with a U may settle in several states, and this is the lowest that a search found in this cell."]}, "run_times": {"this_property": ["Our DFT code, r²SCAN+U single point with density of states, 2 runs (40 atoms, 60 k-points, 350-point k-mesh for the density of states, spin-polarised): 5.1 to 5.7 min each on 16 vCPUs (AMD EPYC).", "Of these, the runs added for the analysis of the shells (methods run: r²SCAN+U) used 82 vCPU-minutes.", "Of these, the runs added for the analysis of the band edges (methods run: r²SCAN+U) used 90 vCPU-minutes.", "A calculation may also rest on runs that weren't added for it."]}}